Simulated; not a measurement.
{"formula": "Ag2Ni3F8", "space_group": "C2/m", "property": "infrared spectrum", "method": {"name": "r²SCAN+U (U = 2.4 eV on Ni), from the harmonic vibrations at Γ and the Born charges, with those charges from Berry phases, and with the electronic permittivity in HSE06", "program": "dft", "known_error": "In our tests of r²SCAN on 200 measured infrared and Raman lines of 41 crystals, half of the frequencies were within 1.6% and nine in ten within 7%, soft ones worst, but no intensity was compared with a measurement; none of those tests was on a magnet."}, "notes": ["In our tests HSE06's electronic permittivity was 5% below the measured one in MnO, and 7 to 25% below PBEsol+U's in four oxides.", "By symmetry, the optical modes are 10Ag + 8Bg, seen in Raman spectra alone; and 7Au + 11Bu, seen in infrared spectra alone.", "Only a few kinds of bond are examined in naming a mode's motion, so it may also stretch others.", "The lines are at their harmonic, transverse frequencies. Stability away from Γ wasn't calculated. Intensities are areas, averaged over directions and for a mole of the formula as it's written. A relative one has the largest as 100, and is null where symmetry forbids the line. Brackets give the direction of the field that is absorbed. Only the main shares of the kinetic energy are given.", "The remaining notes are on the crystal's structure and ground state.", "In our tests on five chlorides and bromides, the gap in r²SCAN with a U was up to 1.5 eV too narrow. We have tested no fluoride, whose gap may be several eV too narrow.", "r²SCAN+U can choose the wrong magnetic order, or give one to a crystal that really has none."], "caution": "Some of these results are doubtful; see the notes after them.", "structure": {"cell": {"a": 11.56, "b": 6.119, "c": 5.25, "beta": 71.99}, "sites": [["Ag", "4i", 0.2733, 0, 0.1621], ["Ni", "2a", 0, 0, 0], ["Ni", "4h", 0, 0.2567, 0.5], ["F", "4i", 0.0946, 0, 0.5998], ["F", "4i", 0.3985, 0, 0.4399], ["F", "8j", 0.0989, 0.2242, 0.1148]], "relaxed_in": "r²SCAN+U (U = 2.4 eV on Ni)", "starting_structure": "a calculated one from the Alexandria database"}, "values": {"infrared_active_lines": 18, "strongest_line_cm-1": 363, "its_intensity_km_per_mol": 451, "total_intensity_km_per_mol": 2313, "highest_polar_longitudinal_frequency_cm-1": 491, "lines": [{"frequency_cm-1": 66, "symmetry": "Bg", "relative_intensity": null, "raman_active": true, "kinetic_energy": "Ag 80%"}, {"frequency_cm-1": 78, "symmetry": "Au (∥ b)", "relative_intensity": 4, "raman_active": false, "kinetic_energy": "Ag 56%, Ni 27%, F 17%"}, {"frequency_cm-1": 80, "symmetry": "Ag", "relative_intensity": null, "raman_active": true, "kinetic_energy": "Ag 98%"}, {"frequency_cm-1": 91, "symmetry": "Bu (⊥ b)", "relative_intensity": 7, "raman_active": false, "kinetic_energy": "Ag 54%, F 23%, Ni 23%"}, {"frequency_cm-1": 94, "symmetry": "Ag", "relative_intensity": null, "raman_active": true, "kinetic_energy": "Ag 94%"}, {"frequency_cm-1": 120, "symmetry": "Bu (⊥ b)", "relative_intensity": 7, "raman_active": false, "kinetic_energy": "F 42%, Ag 29%, Ni 29%"}, {"frequency_cm-1": 125, "symmetry": "Bg", "relative_intensity": null, "raman_active": true, "kinetic_energy": "F 74%, Ni 17%"}, {"frequency_cm-1": 147, "symmetry": "Ag", "relative_intensity": null, "raman_active": true, "kinetic_energy": "F 97%"}, {"frequency_cm-1": 155, "symmetry": "Bu (⊥ b)", "relative_intensity": 12, "raman_active": false, "kinetic_energy": "Ni 48%, Ag 29%, F 23%"}, {"frequency_cm-1": 162, "symmetry": "Bg", "relative_intensity": null, "raman_active": true, "kinetic_energy": "Ni 54%, F 36%"}, {"frequency_cm-1": 173, "symmetry": "Au (∥ b)", "relative_intensity": 7, "raman_active": false, "kinetic_energy": "Ni 64%, F 32%"}, {"frequency_cm-1": 178, "symmetry": "Bg", "relative_intensity": null, "raman_active": true, "kinetic_energy": "Ni 63%, F 36%"}, {"frequency_cm-1": 198, "symmetry": "Bu (⊥ b)", "relative_intensity": 2, "raman_active": false, "kinetic_energy": "F 67%, Ni 29%"}, {"frequency_cm-1": 208, "symmetry": "Au (∥ b)", "relative_intensity": 7, "raman_active": false, "kinetic_energy": "F 92%"}, {"frequency_cm-1": 242, "symmetry": "Ag", "relative_intensity": null, "raman_active": true, "kinetic_energy": "F 87%"}, {"frequency_cm-1": 243, "symmetry": "Bu (⊥ b)", "relative_intensity": 17, "raman_active": false, "kinetic_energy": "F 77%, Ni 21%"}, {"frequency_cm-1": 260, "symmetry": "Bg", "relative_intensity": null, "raman_active": true, "kinetic_energy": "F 96%", "motion": "stretches Ni–F"}, {"frequency_cm-1": 260, "symmetry": "Ag", "relative_intensity": null, "raman_active": true, "kinetic_energy": "F 50%, Ni 49%"}, {"frequency_cm-1": 274, "symmetry": "Bu (⊥ b)", "relative_intensity": 5, "raman_active": false, "kinetic_energy": "Ni 57%, F 43%"}, {"frequency_cm-1": 285, "symmetry": "Bu (⊥ b)", "relative_intensity": 21, "raman_active": false, "kinetic_energy": "F 83%, Ni 16%", "motion": "stretches Ni–F"}, {"frequency_cm-1": 294, "symmetry": "Au (∥ b)", "relative_intensity": 22, "raman_active": false, "kinetic_energy": "F 94%", "motion": "stretches Ni–F"}, {"frequency_cm-1": 298, "symmetry": "Ag", "relative_intensity": null, "raman_active": true, "kinetic_energy": "F 97%", "motion": "stretches Ni–F"}, {"frequency_cm-1": 322, "symmetry": "Bg", "relative_intensity": null, "raman_active": true, "kinetic_energy": "F 94%", "motion": "stretches Ni–F"}, {"frequency_cm-1": 323, "symmetry": "Ag", "relative_intensity": null, "raman_active": true, "kinetic_energy": "F 88%"}, {"frequency_cm-1": 357, "symmetry": "Au (∥ b)", "relative_intensity": 89, "raman_active": false, "kinetic_energy": "F 73%, Ni 27%", "motion": "stretches Ni–F"}, {"frequency_cm-1": 361, "symmetry": "Bg", "relative_intensity": null, "raman_active": true, "kinetic_energy": "F 80%, Ni 20%", "motion": "stretches Ni–F"}, {"frequency_cm-1": 363, "symmetry": "Bu (⊥ b)", "relative_intensity": 100, "raman_active": false, "kinetic_energy": "F 69%, Ni 31%", "motion": "stretches Ni–F"}, {"frequency_cm-1": 381, "symmetry": "Bu (⊥ b)", "relative_intensity": 69, "raman_active": false, "kinetic_energy": "F 74%, Ni 26%", "motion": "stretches Ni–F"}, {"frequency_cm-1": 386, "symmetry": "Bg", "relative_intensity": null, "raman_active": true, "kinetic_energy": "F 74%, Ni 26%", "motion": "stretches Ni–F"}, {"frequency_cm-1": 387, "symmetry": "Au (∥ b)", "relative_intensity": 44, "raman_active": false, "kinetic_energy": "F 74%, Ni 26%", "motion": "stretches Ni–F"}, {"frequency_cm-1": 390, "symmetry": "Ag", "relative_intensity": null, "raman_active": true, "kinetic_energy": "F 84%, Ni 16%", "motion": "stretches Ni–F"}, {"frequency_cm-1": 399, "symmetry": "Bu (⊥ b)", "relative_intensity": 28, "raman_active": false, "kinetic_energy": "F 68%, Ni 32%", "motion": "stretches Ni–F"}, {"frequency_cm-1": 425, "symmetry": "Bu (⊥ b)", "relative_intensity": 66, "raman_active": false, "kinetic_energy": "F 75%, Ni 25%", "motion": "stretches Ni–F"}, {"frequency_cm-1": 427, "symmetry": "Au (∥ b)", "relative_intensity": 5, "raman_active": false, "kinetic_energy": "F 90%", "motion": "stretches Ni–F"}, {"frequency_cm-1": 430, "symmetry": "Ag", "relative_intensity": null, "raman_active": true, "kinetic_energy": "F 100%", "motion": "stretches Ni–F"}, {"frequency_cm-1": 454, "symmetry": "Ag", "relative_intensity": null, "raman_active": true, "kinetic_energy": "F 91%", "motion": "stretches Ni–F"}]}, "ground_state": {"method": "r²SCAN+U", "program": "dft", "energy_above_hull_meV_per_atom": 44, "magnetic_order": "ferromagnetic", "kind_of_order_is_decided_in_this_method": false}, "notes_on_the_results": {"notes": ["The second strongest line, at 357 cm⁻¹, is 89% as strong as the strongest, so a small error could make them change places.", "The Born charges, as means over directions and each element's atoms, are 1.35 for Ag, 2.05 for Ni and −1.11 for F. A line's dipole needn't follow from the mean Born charges, since their principal values run from 1.66 to 2.56 for Ni and from −1.36 to −0.63 for F.", "The remaining notes are on the crystal's structure and ground state.", "The crystal's relaxation moved far from the starting structure.", "The magnetic order is undecided, since the lowest states are too close to rank with confidence.", "The gap depends on the order: in r²SCAN+U and on the same k-points, another state, with opposed spins and no net moment, has a gap that is 0.11 eV wider."]}, "run_times": {"this_property": ["r²SCAN+U finite-difference Γ-point phonons with their ground state (13 atoms, 100 k-points, spin-polarised): 7.1 min on 16 vCPUs (Intel Xeon).", "r²SCAN+U single point with Berry-phase polarisation, 24 runs (13 atoms, 150 k-points, spin-polarised): 13 to 66 s each on 16 vCPUs, summing to 15 min.", "HSE06 single point (13 atoms, 30 k-points, spin-polarised): 34 s on 16 vCPUs (Intel Xeon).", "HSE06 DFPT permittivity and Born charges with their ground state (13 atoms, 30 k-points, further k-points of its own for the field's response, spin-polarised): 15 min on 16 vCPUs (Intel Xeon).", "Together these used 10 vCPU-hours."]}}